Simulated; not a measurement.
{"property": "adsorption energy", "adsorbate": "CpH", "adsorbate_name": "cyclopentadiene", "adsorbate_formula": "C5H6", "surface": "bare Rh(111)", "series": ["Adsorption of CpH on the close-packed faces of bare metals, changing the metal"], "definition": "The energy of the slab with one adsorbate, less those of the relaxed clean slab and the free adsorbate, so that a negative one means binding. It has no zero-point, thermal or spin–orbit term.", "method": "Plane-wave PAW DFT, with a dipole correction and Gaussian smearing of 0.2 eV, extrapolated to none. r²SCAN+rVV10 relaxed the slabs at a cutoff of 570 eV with a shifted 2×2 mesh, and their energies are single points with a Γ-centred 3×3 mesh. rev-vdW-DF2 and vdW-DF2 each relaxed the lowest structure and its references again, with no search of its own (so a looser form may be lower in it) and with the slab scaled to its own lattice, at 510 eV (570 for vdW-DF2). The free adsorbate is in a box, at Γ with 0.01 eV of smearing, relaxed from a conformer that the learned potential OrbMol chose. The DFT code's cutoffs are the middle of a smooth edge, and its single points have its search for lower electronic states. The slab's runs have no spin, though r²SCAN+rVV10 would lower the clean one's free energy at this smearing by 0.10 eV by making it magnetic, which is probably an artefact.", "slab": "The slab was cut from the bulk crystal, with 4 atomic layers. The lowest 2 are held at the bulk's places. Its cell has 64 Rh, and one adsorbate on one side, which is 1.01 per nm².", "search": "The learned potential PET-MAD with D3 and another learned potential proposed poses from 240 starts and 52 further moves. DFT took a few steps in 4 trials, and went on to relax 3. The search was for the whole molecule, and didn't look for its reactions, whose products may lie much lower. Starts were put in contact, so a barrier may lie between the gas and a structure here.", "known_errors": "Against 16 measured energies of NH₃ and small organic molecules on Cu, Ag, Au and Pt, r²SCAN+rVV10 failed our check. It missed them by 0.22 eV on average (31% of their mean), always binding too strongly, and changes between like cases by 0.22 eV (42%). The other methods' errors in the energies were 11% in rev-vdW-DF2, 34% in vdW-DF2 and 55% in RPBE (4 cases). Against the RPA on its own structures, on Cu, Ru, Mo and TiN, r²SCAN+rVV10 bound molecules more strongly by 0.42 eV on average (44%, in 38 cases), and atoms and radicals by 0.45 eV (12%, in 17). rev-vdW-DF2 did so by 21% and 13%. In 70 random cases, two searches that were at least as thorough as this one differed by over 0.05 eV in five (by up to 1.2 eV, or about 50%), and in a sixth only one of them found a minimum with the molecule whole. So a lower structure is missed in a few per cent or more. In 25 cases, 1.3 to 2 times the area moved the energy by 0.02 eV on average (1%), and 0.19 at most. On ten metallic faces two more held layers moved CO's and O's energies by 0.06 eV on average (2%), and by 0.13 at most.", "adsorption_energy_eV": {"r²SCAN+rVV10": -2.63, "rev-vdW-DF2": -2.3, "vdW-DF2": -1.04}, "agreement": "The 3 functionals agree on the sign. They span 1.59 eV, or 60% of r²SCAN+rVV10's value.", "log10_of_the_desorption_rate_per_s": {"about": "Only an estimate, which takes the binding energy for the barrier. Its prefactor of 1e16 per second is assumed, and could be off by two or three powers of ten. Each 0.1 eV of error in the energy is about another, and r²SCAN+rVV10 mostly binds too strongly, so the true rate is probably higher, and may lie outside the range. A reaction may come first.", "150 °C": {"r²SCAN+rVV10": -15, "range_over_the_functionals": [-15, 4]}, "300 °C": {"r²SCAN+rVV10": -7, "range_over_the_functionals": [-7, 7]}}, "in_r²SCAN+rVV10": {"geometry": {"about": "A bond here is a distance within 0.4 Å of the sum of two covalent radii, or 0.3 Å with H.", "binding": "4 of its C are each bonded to 1 Rh of the surface.", "bonds_to_the_surface": {"adsorbate C (which had bonds to 2 C and 1 H) to surface Rh": {"ang": [2.1, 2.13, 2.13, 2.24], "bond_index_ICOBI": [0.59, 0.5, 0.48, 0.31]}}, "height_of_its_lowest_C_over_the_outermost_Rh_ang": 2.06, "its_most_changed_bonds_free_and_adsorbed_ang": {"C–C": [[1.346, 1.488], [1.346, 1.428], [1.495, 1.529], [1.495, 1.511]]}, "largest_move_in_the_slab_but_for_H_ang": {"Rh": 0.16}, "shortest_distance_to_its_periodic_images_ang": 6.44}, "parts_of_the_energy_eV": {"straining_the_slab": 0.2, "straining_the_adsorbate": 1.77, "between_its_periodic_images_without_the_slab": 0.01, "joining_the_two_in_those_shapes": -4.61}, "rVV10's_term_within_the_whole_eV": -0.6, "bader_charges_e": {"net_on_the_adsorbate's_atoms": -0.15, "at_its_closest_bonds_before_and_after": {"adsorbate C (which had bonds to 2 C and 1 H)": [-0.05, -0.09], "surface Rh": [-0.06, 0.07]}}, "dipole_of_the_free_adsorbate_debye": 0.54, "work_function_clean_and_covered_eV": [5.23, 4.35], "d_band_centre_of_the_clean_site_from_the_fermi_level_eV": {"Rh": -1.91}, "other_relaxed_structures": [{"binding": "4 of its C are each bonded to 1 Rh of the surface; 1 of its H is bonded to 1 Rh of the surface.", "closest_bonds": ["adsorbate C (which had bonds to 2 C and 1 H) to surface Rh, 2.12 Å", "adsorbate C (which had bonds to 2 C and 1 H) to surface Rh, 2.12 Å"], "energy_from_the_same_zero_eV": -2.63}], "structure": {"about": "In Å, from the slab's nearest atom, with z along the outward normal.", "cell_ang": [[10.714, 0.0, 0.0], [-5.357, 9.279, 0.0], [0.0, 0.0, 27.0]], "adsorbate": ["C -0.40 -2.81 2.02", "C -1.64 -2.12 2.16", "C -1.33 -0.69 2.54", "C 0.10 -0.50 2.04", "C 0.71 -1.85 1.98", "H -0.26 -3.86 2.26", "H -2.53 -2.61 2.53", "H -2.06 0.05 2.15", "H -1.37 -0.58 3.63", "H 0.69 0.28 2.52", "H 1.64 -2.07 2.50"], "nearest_atoms_of_the_slab": ["Rh 0.00 0.00 0.00", "Rh 1.34 -2.31 0.00", "Rh -1.41 -2.37 0.06", "Rh -2.71 0.00 -0.09", "Rh -0.02 -4.69 -0.10", "Rh -4.07 -2.35 -0.10", "Rh -1.36 2.31 -0.10", "Rh 2.69 0.00 -0.11", "Rh -2.72 -4.68 -0.11", "Rh 1.32 2.30 -0.10", "Rh 4.00 -2.34 -0.10", "Rh -4.04 2.30 -0.10", "Rh 2.67 -4.66 -0.10"]}}, "as_the_other_functionals_relaxed_it": {"rev-vdW-DF2": {"lattice_longer_by_percent": 0.6, "bond_from_its_C_to_Rh_ang": 2.12}, "vdW-DF2": {"lattice_longer_by_percent": 4.3, "bond_from_its_C_to_Rh_ang": 2.19}}, "orbital_levels_from_the_vacuum_eV": {"about": "An empty level within 1.2 eV of the vacuum is left out.", "r²SCAN+rVV10": {"free_adsorbate": {"highest_filled": -5.47, "lowest_empty": -1.32}}}, "runs_below": "They are those on the slab with its adsorbate, and any that ran out of memory. The references' had like inputs, and are left out with their warnings. The first steps were stopped after six on purpose, which the DFT code can call a failure.", "run_times": ["relaxations with a learned potential, and not DFT (75 atoms): 16 s on one shared H100.", "search for poses with the learned potential PET-MAD-S 1.6.0 and D3 (75 atoms): 1,243 s on 16 vCPUs (AMD EPYC).", "r²SCAN+rVV10 first steps from several poses in the DFT code (75 atoms): 1,073 s on 8 vCPUs (AMD EPYC).", "r²SCAN+rVV10 relaxation, 2 runs (75 atoms): 158 to 316 s each on 8 vCPUs (AMD EPYC).", "r²SCAN+rVV10 single point, 2 runs (75 atoms): 459 to 988 s each on 8 vCPUs (AMD EPYC).", "rev-vdW-DF2 relaxation (75 atoms): 183 s on 8 vCPUs (AMD EPYC).", "rev-vdW-DF2 single point (75 atoms): 148 s on 8 vCPUs (AMD EPYC).", "vdW-DF2 relaxation (75 atoms): 322 s on 8 vCPUs (AMD EPYC).", "vdW-DF2 single point (75 atoms): 139 s on 8 vCPUs (AMD EPYC)."]}